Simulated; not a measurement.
{"formula": "YNi12B6", "space_group": "R-3m", "property": "dilute substitutional solute", "of": {"solute": "Cu"}, "method": {"name": "r²SCAN supercell, relaxed in a fixed cell and corrected for its strain", "program": "dft", "known_error": "In pure non-magnetic metals, plain r²SCAN missed 22 measured heats of solution by 0.13 eV on average and up to 0.5, 32 changes of volume by 0.6 Å³ and up to 3.8, with transition metals' the worst, and 18 bindings with a vacancy by 0.07 eV and up to 0.2, and all three heats at saturation were 0.3 to 0.7 eV too high; no compound was checked."}, "notes": ["One atom of Cu took the place of one of Ni or B or Y in a supercell of 76 atoms that repeats every 9.4 Å, and the atoms were relaxed in the fixed cell. Each of four unlike sites was calculated.", "An element's sites are numbered in the order in which the structure lists them."], "caution": "Some of these results are doubtful; see the notes after them.", "values": {"replaces": "Ni", "site": ["Ni", "18h", 0.0889, 0.9111, 0.365], "heat_of_solution_from_its_element_eV": 0.24, "chemical_potential_of_the_replaced_atom_for_that_heat_from_its_element_eV": -0.29, "heat_of_solution_at_saturation_eV": 0.24, "change_of_volume_Å3_per_solute_atom": 1.3}, "structure": {"cell": {"a": 9.417, "c": 7.316}, "sites": [["Y", "3a", 0, 0, 0], ["Ni", "18g", 0.3695, 0, 0.5], ["Ni", "18h", 0.0889, 0.9111, 0.365], ["B", "18h", 0.1451, 0.8549, 0.6199]], "relaxed_in": "r²SCAN", "starting_structure": "a calculated one from the Materials Project"}, "ground_state": {"method": "r²SCAN", "program": "dft", "energy_above_hull_meV_per_atom": 0, "magnetic_order": "none"}, "notes_on_the_results": {"notes": ["Its heat of solution on Ni2 is 0.24 eV, counted from fcc Cu (space group Fm-3m). That is for the growth of the host that favours the solute most, with a chemical potential, counted from the element at 0 K, of −0.29 eV for Ni, in equilibrium with solid Ni₂B from the Materials Project and solid YNiB₄ from the Materials Project. The heat would be 0.58 eV on Ni1, 1.34 eV on B and 2.10 eV on Y, in the growth that favours each. So those differences needn't be site preferences. The Cu prefers the site of Ni2 to that of B by 1.77 eV where the host is grown poorest in Ni, the site of Ni2 to that of B by 0.82 eV where it is poorest in B, and the site of Ni2 to that of B by 1.20 eV where it is poorest in Y. None of the compounds of Cu that were calculated would form first in that growth, so the heat at saturation is the same. The higher the heat at saturation, the less dissolves.", "With the Cu on Ni2, relaxing moves the nearest atoms: 3 B by 0.06 Å outwards; 4 Ni by under 0.01 Å on average. The Cu ends 0.06 Å off the site, and as nearest neighbours has 3 B at 2.14 to 2.18 Å and 6 Ni at 2.44 to 2.51 Å. By the cell's stress and the host's bulk modulus, each atom of Cu would swell the crystal by 1.3 Å³, or 13% of a mean atom's volume. The Cu has next to no moment.", "On Ni1 the Cu would change the volume by +1.6 Å³, and has 4 B at 2.08 to 2.13 Å and 3 Ni at 2.44 to 2.46 Å. On B it would change the volume by +7.3 Å³, ends 0.57 Å off the site, and has 8 Ni at 2.23 to 2.51 Å. On Y it would change the volume by −2.0 Å³, ends 0.89 Å off the site, and has 2 B at 2.32 to 2.36 Å and 4 Ni at 2.49 to 2.76 Å.", "No site between the atoms was calculated. Each cell was relaxed again after the Cu had been pushed 0.3 Å off its place, so that no symmetry could hold it. That lowered the cell's energy by 0.30 eV for the lone Cu on Y, and the results above are for that form. A lower form may still have been missed. Zero-point motion and the entropy of vibrations are left out."]}, "run_times": {"this_property": ["Choice of a supercell: 1 s on 16 vCPUs (AMD EPYC).", "r²SCAN single point, 13 runs: from 10 s (19 atoms, 800 k-points) to 7.6 min (76 atoms, 200 k-points) on 16 vCPUs (AMD EPYC), summing to 28 min.", "r²SCAN relaxation in a fixed cell, 13 runs (76 atoms, 25 k-points): from 17 s (5 steps) to 4.1 min (12 steps) on 16 vCPUs, summing to 19 min.", "Together these used 12 vCPU-hours.", "Its runs, timed or not, include those on the perfect crystal, but not any shared ones behind its elements' energies and its competing phases."]}}